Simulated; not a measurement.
{"formula": "Ba5SrTe6", "space_group": "C2/m", "property": "Seebeck coefficient against doping and temperature", "of": {"carriers": "electrons"}, "method": {"name": "Boltzmann equation at a constant relaxation time, on r²SCAN's bands with spin–orbit coupling and without rVV10", "program": "The DFT code and BoltzTraP2 26.3.1", "known_error": "In our only tests with gaps over 1 eV in r²SCAN, on three oxides and TiCoSb, whose gaps reach 2.2 eV, it fell short of all 14 measured coefficients, typically by a third. Our checks add no k-points between the lines that a note describes, so a value can occasionally be off by several times what they show, above all where many bands cross near an edge, as in a supercell."}, "notes": ["Each mass is that of one parabolic band with as many electrons and the same conductivity or Seebeck coefficient.", "The values without an axis are for grains of all orientations side by side. In so low a symmetry the axes are the conductivity's principal ones, which are found anew at each doping and temperature.", "While one sign of carrier conducts, the coefficient depends on how the relaxation time changes with energy, and not on its length. The second set of values has scattering in proportion to the density of states, which in doped crystals missed measurements by more, nearly always falling short, and sometimes had the wrong sign.", "The highest power factor is sought among the dopings of 10¹⁷ to 10²¹ per cm³ that give the coefficient the carriers' own sign, and leave the Fermi level within 0.5 eV of the gap.", "Doping only moves the Fermi level in the static crystal's bands, which is crude at 10²¹ per cm³. Phonon drag and polarons are left out, and whether the crystal can be so doped or so heated isn't calculated.", "The remaining notes are on the crystal's structure and ground state.", "The gap in r²SCAN+rVV10 is typically 20 to 30% too narrow, by our tests.", "With spin–orbit coupling a gap in r²SCAN+rVV10 is usually too narrow, so it needn't be nearer the real one than the gap without."], "values": {"net_doping_per_cm3": [1e+18, 1e+19, 1e+20, 1e+21], "seebeck_coefficient_microvolt_per_K": {"300 K": [-488, -293, -119, -26], "600 K": [-577, -380, -191, -56], "900 K": [-629, -431, -238, -83]}, "seebeck_coefficient_with_scattering_by_density_of_states_microvolt_per_K": {"300 K": [-443, -249, -86, -13], "600 K": [-531, -334, -150, -31], "900 K": [-581, -384, -193, -50]}, "seebeck_coefficient_by_axis_microvolt_per_K": {"best conducting": {"300 K": [-488, -292, -120, -29], "600 K": [-579, -381, -193, -58], "900 K": [-632, -434, -242, -84]}, "second": {"300 K": [-488, -293, -120, -20], "600 K": [-578, -381, -192, -51], "900 K": [-628, -430, -237, -80]}, "third": {"300 K": [-488, -293, -118, -29], "600 K": [-574, -377, -187, -59], "900 K": [-626, -428, -235, -86]}}, "conductivity_over_relaxation_time_1e18_per_ohm_m_s": {"300 K": [0.073, 0.73, 7.2, 60], "600 K": [0.071, 0.7, 6.9, 59], "900 K": [0.068, 0.68, 6.7, 59]}, "conductivity_over_relaxation_time_by_axis_1e18_per_ohm_m_s": {"best conducting": {"300 K": [0.074, 0.74, 7.2, 65], "600 K": [0.071, 0.71, 7.0, 64], "900 K": [0.069, 0.69, 6.9, 63]}, "second": {"300 K": [0.073, 0.73, 7.2, 58], "600 K": [0.071, 0.71, 7.0, 58], "900 K": [0.068, 0.68, 6.7, 57]}, "third": {"300 K": [0.073, 0.72, 7.1, 56], "600 K": [0.069, 0.69, 6.8, 56], "900 K": [0.065, 0.65, 6.4, 55]}}, "undoped_seebeck_coefficient_microvolt_per_K": {"900 K": -304}, "undoped_seebeck_coefficient_with_scattering_by_density_of_states_microvolt_per_K": {"900 K": -367}, "undoped_seebeck_coefficient_by_axis_microvolt_per_K": {"best conducting": {"900 K": -318}, "second": {"900 K": -308}, "third": {"900 K": -287}}, "undoped_conductivity_over_relaxation_time_1e18_per_ohm_m_s": {"900 K": 0.00023}, "undoped_conductivity_over_relaxation_time_by_axis_1e18_per_ohm_m_s": {"best conducting": {"900 K": 0.00023}, "second": {"900 K": 0.00023}, "third": {"900 K": 0.00023}}, "undoped_carriers_of_each_sign_per_cm3": {"900 K": 2200000000000000.0}, "fermi_level_above_the_conduction_band_bottom_eV": {"300 K": [-0.08, -0.02, 0.07, 0.35], "600 K": [-0.22, -0.1, 0.04, 0.35], "900 K": [-0.38, -0.2, 0.0, 0.34]}, "conductivity_mass_in_electron_masses": {"300 K": [0.39, 0.39, 0.39, 0.47], "600 K": [0.4, 0.4, 0.41, 0.48], "900 K": [0.42, 0.42, 0.42, 0.48]}, "seebeck_mass_in_electron_masses": {"300 K": [0.96, 0.96, 0.96, 0.88], "600 K": [0.96, 0.96, 0.95, 0.95], "900 K": [0.95, 0.95, 0.95, 0.97]}, "highest_power_factor_over_relaxation_time_1e10_W_per_m_K2_s": {"300 K": 10, "600 K": 27, "900 K": 46}, "doping_at_that_power_factor_per_cm3": {"300 K": 8e+19, "600 K": 2e+20, "900 K": 3e+20}, "seebeck_coefficient_at_that_power_factor_microvolt_per_K": {"300 K": -134, "600 K": -143, "900 K": -145}, "gap_of_these_bands_eV": 1.71}, "structure": {"cell": {"a": 8.526, "b": 14.764, "c": 8.524, "beta": 109.49}, "sites": [["Ba", "2a", 0, 0, 0], ["Ba", "4g", 0, 0.3319, 0], ["Ba", "4h", 0, 0.1662, 0.5], ["Sr", "2d", 0, 0.5, 0.5], ["Te", "4i", 0.2563, 0, 0.7464], ["Te", "8j", 0.2447, 0.337, 0.7453]], "relaxed_in": "r²SCAN+rVV10", "starting_structure": "a calculated one from the Alexandria database"}, "ground_state": {"method": "r²SCAN+rVV10", "program": "dft", "energy_above_hull_meV_per_atom": 6, "magnetic_order": "none"}, "notes_on_the_results": {"notes": ["The bands have a gap of 1.71 eV, against a gap of 1.98 eV without spin–orbit coupling.", "Within 0.3 eV of their bottom, the conduction bands have minima at the zone-boundary point k = (0.5, 0.5, −0.5) (2 valleys), at the zone-boundary point k = (0, 1, 0) (one valley) and at a point near k = (0.6, 0, −0.38) (2 valleys, 0.24 eV higher). Here k is in the reciprocal axes of the conventional cell. Valleys with a barrier of under 15 meV between them count as one. Where two bands cross, the interpolation can make the crossing look like a valley.", "The sums count the calculated bands' states within 1.2 eV of the band edges, with BoltzTraP2's limit on the Fermi function's argument (fd._FD_XMAX) set to 60. For the second set, our script finds the mean squared velocity at each energy in bins of 0.005 meV, on up to eight randomly shifted k-meshes.", "BoltzTraP2 interpolated the bands from 1,107 k-points that symmetry leaves distinct, and misses further points near the edges by about 1 meV. The crystal's lattice planes lie up to 8.0 Å apart, so each k-point near a band edge was put on a line of 16 across the zone, at right angles to those planes. As a check, the sums were repeated with lines of half as many, and with a Fourier series that is smoother from one line to the next, each time with other random shifts. That changes the given tables of Seebeck coefficients and conductivities by 2% or less, with a coefficient's size taken as at least 86 μV/K and at most 500.", "The undoped values hang on the gap, and the coefficient above all on the assumption that electrons and holes have the same relaxation time. At 900 K they hold only for a perfect crystal, since a real one's defects can outnumber so few carriers. At 300 and 600 K so few carriers cross the gap that they aren't given."]}, "run_times": {"this_property": ["r²SCAN single point (12 atoms, 3×3×3 k-mesh): 14 s on 4 vCPUs (AMD EPYC).", "r²SCAN single point (12 atoms, 100 k-points): 14 s on 16 vCPUs (AMD EPYC).", "r²SCAN single point with band energies, 3 runs (12 atoms, 3×3×3 k-mesh): from 15 s (bands at 47 k-points) to 17 s (bands at 51 k-points) on 16 vCPUs (AMD EPYC), summing to 49 s.", "r²SCAN+SOC single point with band energies, 3 runs (12 atoms, 3×3×3 k-mesh): from 62 s (bands at 33 k-points) to 3.9 min (bands at 188 k-points) on 16 vCPUs (Intel Xeon), summing to 8.3 min.", "r²SCAN+SOC single point with band energies, 3 runs (12 atoms, 3×3×3 k-mesh): from 3.4 min (bands at 236 k-points) to 5.7 min (bands at 237 k-points) on 16 vCPUs (Intel Xeon), summing to 13 min.", "BoltzTraP2, band interpolation and Boltzmann transport, 3 runs (12 atoms, 15 bands): from 15 s to 20 s (both of those: 1,107 irreducible k-points) on 4 vCPUs (AMD EPYC), summing to 52 s.", "BoltzTraP2, band interpolation and search for valleys (12 atoms, 15 bands, 404 irreducible k-points): 3 s on 4 vCPUs (Intel Xeon).", "Together these used 6.0 vCPU-hours."]}}